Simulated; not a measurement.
{"material": "amorphous SiO₂/largely crystalline HfO₂ with an oxide layer of 75% Rb and 25% Ti", "family": "dipole layers between amorphous silica and largely crystalline hafnia", "design": {"dopant": "Ti", "codopant": "Rb", "share": 75}, "added_cations_1e14_per_cm2": {"Rb": 5.44, "Ti": 1.81}, "method": "Learned potentials made this structure. NEP89 quenched the two films, and PET-MAD relaxed them, and then, with every mass set to 25 u, melted the middle of the stack at 5000 K, held it at 3200 K for 4.5 ps, cooled it to 1400 K in 9 ps and then to 100 K, and relaxed it. r²SCAN at 500 eV (PAW, Γ point, dipole correction) then relaxed it for up to 12 steps, towards 0.12 eV/Å. Atoms tagged 0 stayed where the potentials put them, and those tagged 2 moved as one body. The undoped stacks' and crystalline oxides' values were calculated beforehand in the DFT code, with the same PAW files. A threshold shift is the vacuum step of a blank, which is the same stack with a layer of HfO₂, less this stack's.", "check_against_measurements": "This method missed its check: for six elements, differences between mean shifts were 0.32 V off, where 0.25 was allowed and predicting no change gives 0.44. That supports a large change's direction, and not its size. The other quantities are unchecked. No measured shift was compared for Rb. Measured with Ti alone, in other stacks: about +0.25 V for 1 nm of its oxide (Maeng et al., Applied Physics Letters 96, 082905, 2010).", "limits": "There is no silicon channel, gate metal or fixed charge, and the layer was put at the interface by hand. The potentials have no explicit long-range electrostatics. PET-MAD's energies favour large dipoles more than r²SCAN's do, so it probably exaggerates differences between layers. The slab's free faces can set its gap. The melt's height is fixed by an assumed volume for each oxide, which the added thickness mostly repeats.", "note": "This is one small glass. Its step scatters from glass to glass by 0.6 to 1.2 V, depending on the layer, so only the mean of many is a prediction. A state's shares are as the DFT code divides it among the atoms, and another division would give other shares.", "zero_of_the_shifts": "The blank only adds HfO₂ to HfO₂, which should shift nothing, yet its vacuum step lies 0.26 ± 0.05 V from that of the stack with no layer, for an unknown cause. So the zero of these shifts is unsure by about that much, and those from the blank were mostly more negative than the measured ones.", "threshold_shift_of_all_cells_V": {"mean": -1.564, "standard_error": 0.106, "cells": 126, "mean_from_the_stack_with_no_layer": -1.302}, "r2SCAN": {"vacuum_step_hafnia_less_silica_eV": -0.982, "slab_gap_eV": 2.743, "highest_filled_state_shares": {"O": 0.93, "Si": 0.03, "Hf": 0.0, "Rb": 0.04, "Ti": 0.0}, "lowest_empty_state_shares": {"O": 0.25, "Si": 0.0, "Hf": 0.07, "Rb": 0.01, "Ti": 0.67}, "threshold_shift_V": -0.247, "largest_force_left_eV_per_angstrom": 0.202, "dopants": {"Rb": {"effective_coordination_number": 6.44, "oxygen_bond_angstrom": 3.012, "share_of_its_oxygens_on_Si": 0.62, "share_of_its_oxygens_on_Hf": 0.34}, "Ti": {"effective_coordination_number": 3.95, "oxygen_bond_angstrom": 1.816, "share_of_its_oxygens_on_Si": 0.0, "share_of_its_oxygens_on_Hf": 0.86}}, "Si_O_Si_bridges": 47, "oxygens_on_one_Si": 3, "O_O_bonds": 0}, "structure_from_the_learned_potentials": {"cell_angstrom": [10.5, 10.5, 29.0], "elements": "O Si O O Si Si O O O O O Si O Si O Si O O Si O O O O Si Si O Si O Si O Si O O O Si Si O O Si O O O Si O Si O Si Si Si O O O Si Si O O O Si O O O O O O O Si O O O O O O O O O Hf Hf O O O O O O O O Hf O O O O O O O Hf O O O O O O Hf Hf O O O O Hf O Hf Hf O O O Hf Hf O O O O Hf O O O Hf O Hf O O O Hf Hf Hf O Hf O Hf O Hf Hf Hf Hf O O Hf Rb O O O O Rb Ti O Rb Rb O O Ti Rb Rb", "tags": "100000110010011000101101101111001010101110010001001100001110001000001010212211122222122112221212211112211111122111121221112122222222221111221111111111111111111", "positions_angstrom": [[8.437, 9.408, 9.481], [5.124, 1.172, 6.08], [5.323, 3.706, 8.418], [8.865, 1.651, 5.783], [7.66, 2.62, 6.302], [10.136, 1.412, 6.754], [7.944, 1.586, 12.076], [3.649, 0.609, 10.15], [8.237, 4.099, 6.05], [4.528, 6.225, 8.424], [0.067, 8.316, 12.131], [8.641, 9.618, 7.91], [7.549, 8.554, 5.059], [2.676, 1.694, 10.908], [3.456, 2.906, 11.636], [0.167, 6.698, 8.444], [8.772, 8.165, 7.208], [3.753, 8.69, 8.886], [2.806, 9.976, 9.307], [9.89, 0.076, 7.632], [1.693, 2.316, 9.721], [6.54, 1.806, 16.418], [0.75, 8.021, 7.648], [9.687, 7.231, 11.41], [1.111, 9.794, 12.049], [2.434, 0.303, 7.944], [7.331, 8.722, 10.432], [8.08, 7.623, 11.366], [3.16, 4.503, 11.413], [3.25, 4.579, 9.79], [5.025, 7.752, 8.469], [9.002, 6.321, 5.24], [6.237, 1.829, 10.145], [10.246, 2.674, 7.782], [9.533, 1.54, 11.795], [6.013, 2.256, 8.615], [10.123, 0.178, 12.425], [3.163, 4.462, 7.021], [0.149, 2.656, 9.371], [1.597, 4.749, 11.908], [6.604, 9.88, 11.267], [3.552, 1.296, 5.7], [1.809, 5.321, 6.719], [1.838, 0.914, 12.009], [9.44, 5.14, 6.268], [1.423, 5.681, 8.272], [2.34, 0.419, 6.334], [0.054, 4.393, 11.624], [8.935, 7.883, 5.6], [7.305, 10.165, 7.186], [1.669, 9.47, 10.382], [10.06, 3.024, 12.409], [4.047, 4.688, 8.413], [1.264, 8.144, 6.099], [5.156, 1.198, 7.718], [0.493, 4.634, 5.998], [6.185, 7.917, 9.597], [6.471, 1.008, 11.591], [10.282, 4.102, 10.042], [9.471, 5.82, 7.746], [0.996, 1.225, 5.929], [10.416, 8.448, 5.196], [9.671, 5.701, 12.074], [2.024, 6.709, 5.852], [6.22, 2.295, 5.59], [6.49, 9.203, 6.138], [7.465, 2.416, 7.906], [5.609, 8.139, 6.993], [10.23, 7.059, 9.906], [2.268, 9.375, 5.812], [9.756, 1.571, 10.182], [5.518, 10.246, 5.403], [4.38, 5.035, 23.891], [2.924, 5.013, 19.935], [6.864, 10.284, 22.124], [8.339, 3.285, 23.51], [9.317, 6.796, 19.803], [2.927, 1.556, 19.947], [5.437, 10.212, 18.324], [1.614, 3.281, 22.125], [4.382, 8.533, 23.888], [6.862, 3.286, 22.128], [9.587, 3.293, 21.923], [4.382, 1.534, 23.888], [2.962, 8.527, 20.136], [5.75, 5.035, 22.418], [4.34, 10.286, 21.931], [1.418, 4.809, 16.387], [6.563, 4.781, 16.408], [1.615, 6.781, 22.127], [1.94, 1.529, 23.938], [9.634, 1.536, 23.877], [2.689, 3.266, 18.132], [0.501, 5.032, 22.41], [0.179, 6.868, 18.286], [7.194, 8.536, 23.939], [1.939, 5.029, 23.94], [5.287, 3.309, 18.193], [5.473, 8.531, 20.3], [5.475, 1.574, 20.193], [1.399, 1.415, 18.516], [0.504, 8.53, 22.408], [4.336, 6.787, 21.932], [5.473, 5.011, 20.2], [8.189, 8.541, 20.127], [0.169, 3.29, 18.369], [6.772, 1.424, 18.5], [0.222, 1.458, 20.226], [6.73, 8.536, 18.716], [0.505, 1.531, 22.407], [7.195, 1.534, 23.938], [2.661, 6.862, 18.22], [7.835, 3.289, 18.331], [9.323, 10.272, 19.792], [4.056, 3.284, 19.837], [1.94, 8.532, 23.938], [2.651, 10.206, 18.247], [6.864, 6.784, 22.128], [1.617, 10.282, 22.122], [1.389, 5.152, 18.521], [7.924, 10.203, 18.2], [7.918, 6.867, 18.222], [9.633, 5.037, 23.884], [9.278, 3.285, 19.806], [9.635, 8.533, 23.879], [8.34, 6.783, 23.512], [4.335, 3.29, 21.933], [9.587, 6.785, 21.923], [7.193, 5.034, 23.941], [3.085, 3.28, 23.517], [8.341, 10.283, 23.508], [5.752, 1.534, 22.417], [9.59, 10.285, 21.923], [3.087, 10.28, 23.514], [0.232, 8.541, 20.29], [6.772, 5.15, 18.511], [1.416, 1.74, 16.374], [4.072, 6.768, 19.786], [3.086, 6.78, 23.517], [5.753, 8.535, 22.416], [4.069, 10.297, 19.792], [8.207, 5.082, 20.008], [0.219, 5.1, 20.237], [1.517, 8.527, 18.732], [4.156, 8.272, 11.872], [5.441, 1.274, 12.707], [3.945, 3.382, 15.455], [2.012, 9.257, 13.282], [5.432, 6.863, 18.309], [3.587, 0.684, 14.365], [2.334, 3.279, 16.34], [4.125, 5.477, 12.188], [3.193, 6.295, 14.696], [9.221, 3.44, 15.789], [8.212, 1.482, 19.996], [0.17, 10.189, 18.248], [5.587, 3.3, 16.354], [10.312, 9.613, 15.087], [6.652, 4.388, 11.729]]}, "structure_after_r2SCAN": {"cell_angstrom": [10.5, 10.5, 29.0], "elements": "O Si O O Si Si O O O O O Si O Si O Si O O Si O O O O Si Si O Si O Si O Si O O O Si Si O O Si O O O Si O Si O Si Si Si O O O Si Si O O O Si O O O O O O O Si O O O O O O O O O Hf Hf O O O O O O O O Hf O O O O O O O Hf O O O O O O Hf Hf O O O O Hf O Hf Hf O O O Hf Hf O O O O Hf O O O Hf O Hf O O O Hf Hf Hf O Hf O Hf O Hf Hf Hf Hf O O Hf Rb O O O O Rb Ti O Rb Rb O O Ti Rb Rb", "tags": "100000110010011000101101101111001010101110010001001100001110001000001010212211122222122112221212211112211111122111121221112122222222221111221111111111111111111", "positions_angstrom": [[8.475, 9.382, 9.475], [5.124, 1.172, 6.08], [5.323, 3.706, 8.418], [8.865, 1.651, 5.783], [7.66, 2.62, 6.302], [10.136, 1.412, 6.754], [7.874, 1.6, 12.164], [3.614, 0.586, 10.163], [8.237, 4.099, 6.05], [4.528, 6.225, 8.424], [0.032, 8.314, 12.141], [8.641, 9.618, 7.91], [7.549, 8.554, 5.059], [2.648, 1.681, 10.92], [3.457, 2.896, 11.603], [0.167, 6.698, 8.444], [8.772, 8.165, 7.208], [3.753, 8.69, 8.886], [2.775, 9.964, 9.309], [9.89, 0.076, 7.632], [1.636, 2.282, 9.735], [5.562, 2.171, 15.472], [0.75, 8.021, 7.648], [9.683, 7.226, 11.409], [1.067, 9.806, 12.015], [2.434, 0.303, 7.944], [7.354, 8.722, 10.411], [8.067, 7.604, 11.356], [3.173, 4.493, 11.393], [3.22, 4.541, 9.758], [5.025, 7.752, 8.469], [9.002, 6.321, 5.24], [6.225, 1.847, 10.157], [10.246, 2.674, 7.782], [9.456, 1.565, 11.76], [6.013, 2.256, 8.615], [10.042, 0.169, 12.304], [3.163, 4.462, 7.021], [0.114, 2.662, 9.37], [1.594, 4.738, 11.89], [6.686, 9.896, 11.245], [3.552, 1.296, 5.7], [1.809, 5.321, 6.719], [1.759, 0.938, 12.0], [9.44, 5.14, 6.268], [1.423, 5.681, 8.272], [2.34, 0.419, 6.334], [0.051, 4.396, 11.59], [8.935, 7.883, 5.6], [7.305, 10.165, 7.186], [1.59, 9.491, 10.333], [10.029, 3.036, 12.368], [4.047, 4.688, 8.413], [1.264, 8.144, 6.099], [5.156, 1.198, 7.718], [0.493, 4.634, 5.998], [6.2, 7.9, 9.593], [6.41, 1.007, 11.604], [10.277, 4.131, 10.009], [9.471, 5.82, 7.746], [0.996, 1.225, 5.929], [10.416, 8.448, 5.196], [9.666, 5.697, 12.06], [2.024, 6.709, 5.852], [6.22, 2.295, 5.59], [6.49, 9.203, 6.138], [7.465, 2.416, 7.906], [5.609, 8.139, 6.993], [10.214, 7.05, 9.904], [2.268, 9.375, 5.812], [9.613, 1.645, 10.147], [5.518, 10.246, 5.403], [3.326, 5.379, 22.869], [1.879, 5.343, 18.902], [5.81, 10.628, 21.102], [7.285, 3.628, 22.489], [8.287, 7.141, 18.775], [1.894, 1.902, 18.939], [4.402, 10.559, 17.293], [0.56, 3.625, 21.103], [3.328, 8.877, 22.866], [5.808, 3.629, 21.106], [8.533, 3.636, 20.901], [3.328, 1.878, 22.866], [1.919, 8.864, 19.109], [4.696, 5.379, 21.396], [3.286, 10.63, 20.909], [0.354, 5.098, 15.388], [5.6, 5.163, 15.4], [0.561, 7.124, 21.105], [0.886, 1.873, 22.916], [8.58, 1.88, 22.855], [1.658, 3.581, 17.091], [-0.553, 5.375, 21.388], [-0.852, 7.199, 17.258], [6.14, 8.879, 22.917], [0.885, 5.372, 22.918], [4.254, 3.728, 17.155], [4.425, 8.881, 19.279], [4.432, 1.926, 19.16], [0.374, 1.768, 17.509], [-0.55, 8.874, 21.386], [3.282, 7.13, 20.911], [4.425, 5.363, 19.187], [7.147, 8.889, 19.12], [-0.873, 3.622, 17.376], [5.751, 1.776, 17.501], [-0.82, 1.791, 19.214], [5.697, 8.878, 17.715], [-0.549, 1.874, 21.385], [6.141, 1.877, 22.916], [1.632, 7.192, 17.191], [6.802, 3.636, 17.353], [8.295, 10.611, 18.776], [3.021, 3.631, 18.794], [0.886, 8.876, 22.917], [1.633, 10.548, 17.231], [5.81, 7.128, 21.107], [0.563, 10.625, 21.1], [0.352, 5.466, 17.484], [6.902, 10.538, 17.158], [6.89, 7.232, 17.197], [8.579, 5.38, 22.862], [8.239, 3.634, 18.8], [8.581, 8.876, 22.857], [7.286, 7.126, 22.49], [3.281, 3.633, 20.911], [8.533, 7.129, 20.901], [6.139, 5.378, 22.919], [2.031, 3.624, 22.495], [7.287, 10.626, 22.487], [4.698, 1.877, 21.395], [8.536, 10.628, 20.901], [2.033, 10.624, 22.492], [-0.802, 8.878, 19.26], [5.735, 5.497, 17.498], [0.348, 2.04, 15.416], [3.028, 7.101, 18.762], [2.033, 7.124, 22.495], [4.699, 8.878, 21.394], [3.029, 10.641, 18.773], [7.164, 5.446, 18.991], [-0.826, 5.444, 19.213], [0.487, 8.862, 17.7], [4.325, 8.48, 12.012], [5.307, 1.046, 12.68], [2.945, 3.633, 14.524], [2.058, 9.238, 13.133], [4.396, 7.214, 17.293], [3.221, 0.635, 14.512], [1.279, 3.563, 15.278], [4.151, 5.509, 12.079], [2.252, 6.76, 14.153], [8.211, 3.745, 14.819], [7.177, 1.809, 18.987], [-0.862, 10.523, 17.235], [4.618, 3.68, 15.318], [8.476, 10.094, 14.63], [6.654, 4.941, 11.045]]}, "run_times": ["melt and quench of 2 cells with the learned potential PET-MAD, 64 runs (159 atoms): 2,963 to 5,869 s each on 4 vCPUs (AMD EPYC, Intel Xeon).", "r²SCAN relaxation, 126 runs (159 atoms): 98 to 1,283 s each on 16 vCPUs (AMD EPYC, Intel Xeon).", "HSE06 single point, 4 runs (159 atoms): 597 to 708 s each on 16 vCPUs (AMD EPYC)."]}